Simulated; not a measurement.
{"property": "hyperfine couplings of a paramagnetic defect, as ESR and ENDOR would see them", "host": "α-quartz SiO₂", "formula": "SiO2", "defect": "Ga on a site of Si next to S on a site of O", "symbol": "Ga_Si–S_O", "charge": 2, "spin_S": "1/2", "method": "Every coupling is calculated by DFT, and not measured, in the plane-wave PAW program VASP 6.6.1 (a patched build), with the tensors as in Szász, Hornos, Marsman and Gali (Phys. Rev. B 88, 075202). Each is under its method's name: the screened hybrid HSE06; DD-PBE0, an unscreened hybrid with a share of 1/ε∞ = 0.417 of exact exchange (with ε∞ from r²SCAN in our DFT code); the meta-GGA r²SCAN; or the GGA PBEsol. With less exact exchange a trapped carrier tends to spread further. The cell has 144 sites, on r²SCAN's lattice from our DFT code, with the Γ point alone, a cutoff of 405 eV and the PAW files Ga_d_GW, O, S_GW and Si_GW. The starting structure and the spin came from an earlier search over sites, shapes and spins, in r²SCAN and HSE06 in our DFT code. HSE06 relaxed it at that spin, aiming at forces under 0.05 eV/Å. Each method was then made self-consistent at that one structure and spin, from HSE06's orbitals. The contact term includes VASP's perturbative term for the core's polarisation at O, which VASP finds with a GGA's potential in every method. It leaves out the frozen core's polarisation at Ga, S and Si. The calculation is scalar-relativistic, with no spin–orbit coupling, and so has no g shift and no orbital term. It has no vibrations either. Nuclear spins, moments and abundances are from EasySpin's table, after Stone (IAEA INDC(NDS)-0658 and 0650).", "lab_check": "For nuclei other than transition-metal guests' own, the method passed its check against 73 measured couplings of 45 centres: HSE06's median error in a coupling's size was 7%, with 65 within 30%. DD-PBE0's was 7%, r²SCAN's 10% and PBEsol's 19%. HSE06's median error in 16 measured quadrupole couplings' sizes was 8%, and 58 of 71 centres had the point group of their source's model. Signs weren't checked, and many of the measured values were read from abstracts or from others' tables. Another 8 measured centres have no finished calculation.", "known_error": "In tests in HSE06 on a few centres, the largest coupling of the atom with the most spin changed by up to 7% in a cell twice as large (5 centres, in SiC, AlN, Si₃N₄ and HfO₂), by up to 3% with a higher cutoff and finer grids (9 centres), and by under 1% when relaxed further (10). In the first two of those tests, weaker couplings changed by up to 11% and 6%. All of those were at the Γ point. For five more centres in smaller cells of InGaZnO₄, In₂O₃ and ZnO, three of them at a mean-value point, the higher cutoff and finer grids changed none by over 4%. In narrower gaps the spin reaches further, and the errors are larger: for Se⁺ in Si, in PBEsol, 512 sites on a mesh changed the nearest Si's coupling by about 20%, and a weaker one by over a factor of two. Each PAW file was tested on a few small radicals or free ions, against all-electron X2C in PySCF in the same functional, with the coupling's operator by our own code. Each isotope below has VASP's error in a for the worst test with s-like spin, and for the worst with pure p or d spin, whose a comes from polarisation alone, where there was such a test. Those errors are percentages of the all-electron HSE06 value, and a positive one lies on the side away from zero. With p or d spin, much of r²SCAN's and PBEsol's difference from HSE06 in a is this error in the core's treatment, so b and the atoms' spins compare the functionals more fairly. The field gradients weren't tested in that way. Quadrupole couplings of B, Zn, Ga, Ge and In may be somewhat off. Searching 61 defects again, with three times the random moves, found a lower state at 7 of their 183 stable charges (4%).", "definitions": "Couplings are for H = S·A·I, with the state's whole spin S, and include the sign of the isotope's magnetic moment. The isotropic part a is the contact term. The axial part b is half of the dipolar principal value of largest size, so an axial tensor has a + 2b along its axis and a − b across it. At g = 2, 28.0 MHz splits a line by 1 mT. Vzz is the electric field gradient's principal value of largest size, and η is |Vxx − Vyy|/|Vzz|. In the methods other than HSE06, b and Vzz are from the principal values whose axes lie nearest to HSE06's. An atom's spin is the net spin, in electrons, of all the space that is nearer to it than to any other atom, so a vacancy's is shared among its neighbours. The parts by angular momentum are those within its PAW sphere, which misses much of a diffuse orbital and can take in some of a neighbour's. Places are in Å from the defect's middle. They and the axes are in the Cartesian frame of the primitive cell below. A small v is a vacancy.", "structure_in_HSE06": {"in_words": "One S lies between the sites, with 1 O at 1.58 Å and 1 Si at 2.35 Å. One Ga lies between the sites, with 4 O at 1.74 to 2.01 Å. A 4-fold site of Si is empty, 1.56 Å from the S and 2.16 Å from the Ga. A 2-fold site of O is empty, 1.01 Å from the S and 3.36 Å from the Ga. The two empty sites are 1.62 Å apart. Those two atoms are 3.60 Å apart.", "atoms_as_element_x_y_z_spin": ["S -0.41 -1.30 0.25 0.72", "Ga 1.20 1.84 -0.46 0.00", "Si -2.39 -0.43 1.18 0.00", "O -0.26 -1.36 -1.33 0.17", "O -0.42 1.62 -1.06 0.01", "O 1.82 0.35 0.21 0.04", "O 2.59 2.91 -1.44 0.00", "O 1.43 3.57 0.54 0.00"]}, "spin_on_all_atoms_by_element": {"HSE06": {"Ga": 0.0, "O": 0.28, "S": 0.72, "Si": 0.0}, "DD-PBE0": {"Ga": 0.0, "O": 0.26, "S": 0.74, "Si": 0.0}, "r²SCAN": {"Ga": 0.0, "O": 0.3, "S": 0.69, "Si": 0.0}, "PBEsol": {"Ga": 0.0, "O": 0.33, "S": 0.66, "Si": 0.01}}, "isotopes": {"³³S": {"I": "3/2", "γ/2π_MHz/T": 3.272, "Q_barn": -0.0678, "natural_abundance_percent": 0.76, "tests_on_radicals": {"with s-like spin": {"all_electron_a_in_HSE06_MHz": 230, "VASP's_error_percent": {"HSE06": 1, "r²SCAN": -3, "PBEsol": 3}}, "with pure p spin": {"all_electron_a_in_HSE06_MHz": 34.3, "VASP's_error_percent": {"HSE06": -1, "r²SCAN": -18, "PBEsol": 18}}, "VASP's_error_in_b_in_HSE06_percent": 0}}, "⁶⁹Ga": {"I": "3/2", "γ/2π_MHz/T": 10.248, "Q_barn": 0.171, "natural_abundance_percent": 60.108, "tests_on_radicals": {"with s-like spin": {"all_electron_a_in_HSE06_MHz": 1783, "VASP's_error_percent": {"HSE06": -1, "r²SCAN": -3, "PBEsol": 0}}, "with pure p spin": {"all_electron_a_in_HSE06_MHz": -310, "VASP's_error_percent": {"HSE06": 22, "r²SCAN": 31, "PBEsol": 5}}, "VASP's_error_in_b_in_HSE06_percent": -2}}, "¹⁷O": {"I": "5/2", "γ/2π_MHz/T": -5.774, "Q_barn": -0.0256, "natural_abundance_percent": 0.038, "tests_on_radicals": {"with s-like spin": {"all_electron_a_in_HSE06_MHz": -275, "VASP's_error_percent": {"HSE06": 3, "r²SCAN": 15, "PBEsol": 6}}, "with pure p spin": {"all_electron_a_in_HSE06_MHz": -58.8, "VASP's_error_percent": {"HSE06": 5, "r²SCAN": 69, "PBEsol": 19}}, "VASP's_error_in_b_in_HSE06_percent": 2}}, "²⁹Si": {"I": "1/2", "γ/2π_MHz/T": -8.465, "natural_abundance_percent": 4.6832, "tests_on_radicals": {"with s-like spin": {"all_electron_a_in_HSE06_MHz": -416, "VASP's_error_percent": {"HSE06": 1, "r²SCAN": -5, "PBEsol": 2}}, "with pure p spin": {"all_electron_a_in_HSE06_MHz": -145, "VASP's_error_percent": {"HSE06": 3, "r²SCAN": -15, "PBEsol": 8}}, "VASP's_error_in_b_in_HSE06_percent": -1}}}, "about_the_shells": "No symmetry was imposed on the runs. The approximate point group has those of the crystal's operations that keep the nearby atoms within 0.07 Å (0.2 Å in a flexible network, if its bonds match), and the main spins and their couplings within 15%, in HSE06 or on a mesh if one was run. Spins and tensors are averaged over it, since the supercell and its k-point often have less symmetry than the defect. Where they split like nuclei by more than that, the group found is too low. A shell is the nuclei of one element that lie about as far from the defect's middle and whose principal values match within about 5% of the largest, by symmetry or by chance. Its values are their mean, and its place, neighbours and axis are those of one of them. Only the defect's own atoms, those with the most spin and the most strongly coupled are given, and none that lies nearly as close to the defect's image in the next cell. The values are for one frozen structure, whose spin can be gathered on fewer atoms than ESR finds. A real centre that hops or tunnels between like distortions shows their average, and one on another of the host's sites may differ.", "approximate_point_group": "C1", "shells": [{"nucleus": "³³S", "count": 1, "role": "the defect's own and the one with the most spin in HSE06", "place_Å": "-0.41 -1.30 0.25", "neighbours": "1 O at 1.58 Å and 1 Si at 2.35 Å", "spin_on_each_atom": {"HSE06": 0.716, "DD-PBE0": 0.743, "r²SCAN": 0.695, "PBEsol": 0.657}, "spin_in_its_sphere_in_HSE06": {"s": 0.019, "p": 0.463, "d": 0.007}, "isotropic_a_MHz": {"HSE06": 36.2, "DD-PBE0": 50.4, "r²SCAN": 73.4, "PBEsol": 22.0}, "axial_b_MHz": {"HSE06": 80.1, "DD-PBE0": 83.2, "r²SCAN": 77.8, "PBEsol": 72.8}, "principal_values_in_HSE06_MHz": [196, -47.1, -40.7], "axis_of_b_in_HSE06": "0.48 0.88 0.01", "quadrupole_coupling_eQVzz/h_MHz": {"HSE06": -36.0, "DD-PBE0": -35.6, "r²SCAN": -36.0, "PBEsol": -36.3}, "η_in_HSE06": 0.96}, {"nucleus": "⁶⁹Ga", "count": 1, "role": "the defect's own", "place_Å": "1.20 1.84 -0.46", "from_the_nearest_atom_with_the_most_spin_Å": 3.6, "neighbours": "4 O at 1.74 to 2.01 Å", "spin_on_each_atom": {"HSE06": 0.0, "DD-PBE0": -0.001, "r²SCAN": 0.0, "PBEsol": 0.001}, "isotropic_a_MHz": {"HSE06": -3.66, "DD-PBE0": -4.28, "r²SCAN": -4.2, "PBEsol": -2.56}, "axial_b_MHz": {"HSE06": 0.54, "DD-PBE0": 0.51, "r²SCAN": 0.62, "PBEsol": 0.69}, "principal_values_in_HSE06_MHz": [-4.37, -4.03, -2.59], "axis_of_b_in_HSE06": "0.58 0.81 -0.09", "quadrupole_coupling_eQVzz/h_MHz": {"HSE06": 64.5, "DD-PBE0": 66.1, "r²SCAN": 62.4, "PBEsol": 61.5}, "η_in_HSE06": 0.84}, {"nucleus": "¹⁷O", "count": 1, "place_Å": "-0.26 -1.36 -1.33", "from_the_nearest_atom_with_the_most_spin_Å": 1.58, "neighbours": "1 S at 1.58 Å and 1 Si at 1.74 Å", "spin_on_each_atom": {"HSE06": 0.17, "DD-PBE0": 0.161, "r²SCAN": 0.174, "PBEsol": 0.178}, "spin_in_its_sphere_in_HSE06": {"s": 0.004, "p": 0.143}, "isotropic_a_MHz": {"HSE06": -21.3, "DD-PBE0": -28.1, "r²SCAN": -30.2, "PBEsol": -9.86}, "core's_part_of_a_in_HSE06_MHz": 25.7, "axial_b_MHz": {"HSE06": -31.1, "DD-PBE0": -30.2, "r²SCAN": -30.8, "PBEsol": -31.0}, "principal_values_in_HSE06_MHz": [-83.6, 10.3, 9.4], "axis_of_b_in_HSE06": "0.51 0.86 -0.02", "quadrupole_coupling_eQVzz/h_MHz": {"HSE06": -9.86, "DD-PBE0": -10.2, "r²SCAN": -9.8, "PBEsol": -9.24}, "η_in_HSE06": 0.15}, {"nucleus": "¹⁷O", "count": 1, "place_Å": "1.82 0.35 0.21", "from_the_nearest_atom_with_the_most_spin_Å": 2.78, "neighbours": "1 Si at 1.62 Å and 1 Ga at 1.75 Å", "spin_on_each_atom": {"HSE06": 0.041, "DD-PBE0": 0.036, "r²SCAN": 0.048, "PBEsol": 0.055}, "spin_in_its_sphere_in_HSE06": {"s": 0.002, "p": 0.03}, "isotropic_a_MHz": {"HSE06": -19.4, "DD-PBE0": -20.1, "r²SCAN": -22.8, "PBEsol": -18.3}, "core's_part_of_a_in_HSE06_MHz": 4.83, "axial_b_MHz": {"HSE06": -6.3, "DD-PBE0": -5.54, "r²SCAN": -7.52, "PBEsol": -8.02}, "principal_values_in_HSE06_MHz": [-32.0, -13.1, -13.0], "axis_of_b_in_HSE06": "0.90 0.39 -0.18", "quadrupole_coupling_eQVzz/h_MHz": {"HSE06": -6.0, "DD-PBE0": -6.03, "r²SCAN": -5.73, "PBEsol": -5.77}, "η_in_HSE06": 0.23}, {"nucleus": "¹⁷O", "count": 1, "place_Å": "-0.92 -4.11 0.19", "from_the_nearest_atom_with_the_most_spin_Å": 2.86, "neighbours": "2 Si at 1.62 Å", "spin_on_each_atom": {"HSE06": 0.029, "DD-PBE0": 0.027, "r²SCAN": 0.033, "PBEsol": 0.037}, "spin_in_its_sphere_in_HSE06": {"s": 0.002, "p": 0.019}, "isotropic_a_MHz": {"HSE06": -13.9, "DD-PBE0": -14.6, "r²SCAN": -16.3, "PBEsol": -12.8}, "core's_part_of_a_in_HSE06_MHz": 3.12, "axial_b_MHz": {"HSE06": -4.3, "DD-PBE0": -3.92, "r²SCAN": -5.05, "PBEsol": -5.21}, "principal_values_in_HSE06_MHz": [-22.5, -9.66, -9.57], "axis_of_b_in_HSE06": "0.06 0.99 0.09", "quadrupole_coupling_eQVzz/h_MHz": {"HSE06": -5.38, "DD-PBE0": -5.49, "r²SCAN": -5.11, "PBEsol": -5.03}, "η_in_HSE06": 0.24}, {"nucleus": "²⁹Si", "count": 1, "place_Å": "-2.39 -0.43 1.18", "from_the_nearest_atom_with_the_most_spin_Å": 2.35, "neighbours": "3 O at 1.58 to 1.60 Å and 1 S at 2.35 Å", "spin_on_each_atom": {"HSE06": 0.0, "DD-PBE0": -0.002, "r²SCAN": -0.003, "PBEsol": 0.003}, "spin_in_its_sphere_in_HSE06": {"s": -0.002, "p": -0.004}, "isotropic_a_MHz": {"HSE06": 19.9, "DD-PBE0": 21.2, "r²SCAN": 23.8, "PBEsol": 18.9}, "axial_b_MHz": {"HSE06": 0.81, "DD-PBE0": 0.92, "r²SCAN": 1.03, "PBEsol": 0.66}, "principal_values_in_HSE06_MHz": [21.6, 19.5, 18.8], "axis_of_b_in_HSE06": "0.86 -0.03 -0.52"}, {"nucleus": "¹⁷O", "count": 1, "place_Å": "-2.82 -1.76 1.96", "from_the_nearest_atom_with_the_most_spin_Å": 2.99, "neighbours": "2 Si at 1.60 to 1.64 Å", "spin_on_each_atom": {"HSE06": 0.013, "DD-PBE0": 0.012, "r²SCAN": 0.015, "PBEsol": 0.017}, "spin_in_its_sphere_in_HSE06": {"s": 0.001, "p": 0.008}, "isotropic_a_MHz": {"HSE06": -10.2, "DD-PBE0": -9.85, "r²SCAN": -11.5, "PBEsol": -10.9}, "core's_part_of_a_in_HSE06_MHz": 1.19, "axial_b_MHz": {"HSE06": -2.04, "DD-PBE0": -1.86, "r²SCAN": -2.38, "PBEsol": -2.47}, "principal_values_in_HSE06_MHz": [-14.3, -8.25, -8.13], "axis_of_b_in_HSE06": "0.71 -0.32 -0.63", "quadrupole_coupling_eQVzz/h_MHz": {"HSE06": -5.71, "DD-PBE0": -5.83, "r²SCAN": -5.45, "PBEsol": -5.37}, "η_in_HSE06": 0.28}, {"nucleus": "¹⁷O", "count": 1, "place_Å": "0.15 -3.47 -2.88", "from_the_nearest_atom_with_the_most_spin_Å": 3.85, "neighbours": "2 Si at 1.59 to 1.63 Å", "spin_on_each_atom": {"HSE06": 0.003, "DD-PBE0": 0.002, "r²SCAN": 0.004, "PBEsol": 0.005}, "spin_in_its_sphere_in_HSE06": {"p": 0.002}, "isotropic_a_MHz": {"HSE06": -3.06, "DD-PBE0": -2.6, "r²SCAN": -3.79, "PBEsol": -3.96}, "core's_part_of_a_in_HSE06_MHz": 0.36, "axial_b_MHz": {"HSE06": -0.68, "DD-PBE0": -0.57, "r²SCAN": -0.8, "PBEsol": -0.94}, "principal_values_in_HSE06_MHz": [-4.42, -2.43, -2.34], "axis_of_b_in_HSE06": "-0.50 0.58 0.64", "quadrupole_coupling_eQVzz/h_MHz": {"HSE06": -5.7, "DD-PBE0": -5.79, "r²SCAN": -5.44, "PBEsol": -5.41}, "η_in_HSE06": 0.21}], "agreement_between_methods": {"about": "Each is against HSE06. The overlap is 1 − Σ|s − s′|/Σ(|s| + |s′|) over all atoms, and is 1 where their spins are the same. The counts and the mean are over the shells above that have a principal value of 5 MHz or more in HSE06, and the mean is of the changes' sizes, in the principal value whose axis lies nearest to that of HSE06's largest.", "DD-PBE0": {"overlap_of_the_atoms'_spins": 0.97, "shells_with_the_same_sign_of_a": "6 of 6", "same_strongest_shell": true, "mean_change_in_the_largest_principal_value_percent": 5}, "r²SCAN": {"overlap_of_the_atoms'_spins": 0.98, "shells_with_the_same_sign_of_a": "6 of 6", "same_strongest_shell": true, "mean_change_in_the_largest_principal_value_percent": 16}, "PBEsol": {"overlap_of_the_atoms'_spins": 0.94, "shells_with_the_same_sign_of_a": "6 of 6", "same_strongest_shell": true, "mean_change_in_the_largest_principal_value_percent": 9}}, "host_crystal": {"space_group": "P3_221", "primitive_cell_Å": ["4.9192 0.0000 0.0000", "-2.4596 4.2602 0.0000", "0.0000 0.0000 5.4160"], "supercell_matrix": [[-2, 1, 0], [-2, -3, 0], [2, 1, 2]], "nearest_image_Å": 13}, "run_times": ["a rough start in PBEsol or PBEsol+U, an HSE06 relaxation, and the couplings in HSE06 and then in the three other methods, in VASP (144 atoms): 4,547 s on 16 vCPUs (AMD EPYC)."]}